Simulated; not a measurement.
{"material": "amorphous Sr₀.₆Ta₀.₄O₁.₆ on monolayer MoS₂", "family": "amorphous insulators on monolayer channels", "design": {"channel": "MoS2", "host": "Sr", "guest": "Ta", "share": 0.4, "nitrogen": 0}, "what": "one cell of amorphous Sr₀.₆Ta₀.₄O₁.₆", "formula": "Sr24Ta16O64", "method": "Quenched from the melt with the learned potential PET-MAD, which also gave the vibrations, and relaxed with its cell in r²SCAN (our DFT code). The gap with vibrations is from one snapshot, so its difference from the gap at rest is noisy. A gap is at Γ. It passes over one filled level for every 20 anions, and up to as many empty ones that are spread over fewer than ten atoms. The optical permittivity is from r²SCAN in VASP.", "check_against_measurements": {"summary": "This method failed its check, against 20 barriers for holes by photoemission on MoS₂ and WS₂ of one or more layers. A change of insulator was 1.31 eV off (root mean square), where 0.5 was allowed and predicting no change gives 1.28. The values were 1.0 eV off, and the worst, one each of TiO₂ and ZnO, 2.5 eV. Three changes of channel on silica were 0.95 eV off, against 0.57. Six conduction edges by internal photoemission were from 0.4 eV too low to 1.4 eV too high. These figures are from before hydrogen was tethered to the anions in the melt. The channel's gap, which the barrier for electrons subtracts, is unchecked, as are the density, the permittivity and the bonds.", "properties": {}}, "caveats": ["By our own rule, a cell is partly crystallised if its cations' strongest Bragg peak is over half a perfect crystal's. Glassy ones have 0.15 to 0.4 of it, and some lie between.", "The hybrid's gaps of these glasses can miss those of real films by about 2 eV either way. Silica's is 9.9 eV against a measured 8.9 (Afanas'ev and Stesmans, 2000)."], "quench_ps": 13.8, "partly_crystallised": false, "density_g_cm3": 5.746, "optical_permittivity_zz": 3.253, "gap_ev": {"r2scan": 4.22, "hse06": 5.213, "dielectric_dependent_pbe0": 6.476, "dielectric_dependent_pbe0_with_vibrations": 6.269}, "cations": {"Sr": {"anions_around": 6.75, "median_bond_angstrom": 2.574}, "Ta": {"anions_around": 5.188, "median_bond_angstrom": 1.907}}, "largest_force_left_ev_angstrom": 0.032, "structure_from_learned_potential": {"lattice_angstrom": [[12.032, 0.0, 0.0], [0.0, 12.032, 0.0], [0.0, 0.0, 12.032]], "sites_fractional": [["Sr", 0.7296, 0.0196, 0.4458], ["Sr", 0.6697, 0.8888, 0.8893], ["O", 0.1388, 0.0692, 0.2416], ["Ta", 0.8801, 0.7121, 0.8006], ["O", 0.4402, 0.8778, 0.9188], ["O", 0.5457, 0.3487, 0.6066], ["O", 0.2243, 0.8839, 0.1213], ["Ta", 0.6284, 0.4542, 0.5191], ["O", 0.4393, 0.6383, 0.858], ["Ta", 0.6786, 0.7882, 0.2194], ["Sr", 0.4227, 0.7154, 0.459], ["O", 0.2324, 0.7729, 0.812], ["Ta", 0.9087, 0.3154, 0.097], ["Ta", 0.2547, 0.0474, 0.1467], ["Sr", 0.1105, 0.6337, 0.6725], ["Sr", 0.172, 0.2565, 0.3301], ["O", 0.7905, 0.212, 0.0322], ["O", 0.3725, 0.1718, 0.3801], ["O", 0.002, 0.4158, 0.0211], ["O", 0.9888, 0.0321, 0.811], ["O", 0.8097, 0.0051, 0.9607], ["Sr", 0.1715, 0.5758, 0.9384], ["Sr", 0.7159, 0.0587, 0.1407], ["O", 0.6392, 0.3661, 0.8455], ["Ta", 0.8985, 0.1178, 0.9046], ["O", 0.7794, 0.227, 0.467], ["O", 0.585, 0.1599, 0.9645], ["Ta", 0.3872, 0.7735, 0.8175], ["Ta", 0.8826, 0.2462, 0.3545], ["O", 0.851, 0.1064, 0.2879], ["O", 0.2358, 0.0669, 0.9896], ["O", 0.3001, 0.2, 0.1587], ["O", 0.5701, 0.3507, 0.097], ["O", 0.2382, 0.6963, 0.5368], ["Sr", 0.9988, 0.1958, 0.6331], ["O", 0.8765, 0.858, 0.5129], ["Sr", 0.2297, 0.8888, 0.5955], ["Ta", 0.4484, 0.0381, 0.3651], ["O", 0.8112, 0.3353, 0.2321], ["O", 0.5765, 0.4128, 0.3804], ["O", 0.4654, 0.5469, 0.1812], ["O", 0.107, 0.2782, 0.8134], ["Ta", 0.3153, 0.5434, 0.1763], ["Sr", 0.4168, 0.8031, 0.1264], ["O", 0.3514, 0.2859, 0.7741], ["O", 0.0113, 0.2876, 0.2142], ["O", 0.5356, 0.0871, 0.5193], ["Sr", 0.0041, 0.9941, 0.3668], ["O", 0.9808, 0.6127, 0.5132], ["O", 0.8452, 0.2242, 0.8038], ["O", 0.5996, 0.874, 0.5335], ["O", 0.3628, 0.0325, 0.6719], ["O", 0.5878, 0.0537, 0.3023], ["Sr", 0.4428, 0.3168, 0.2432], ["O", 0.9414, 0.4005, 0.4218], ["Sr", 0.1546, 0.5694, 0.4015], ["Sr", 0.8607, 0.4302, 0.8195], ["O", 0.5527, 0.5787, 0.5734], ["O", 0.7952, 0.8394, 0.7292], ["O", 0.0114, 0.1873, 0.4294], ["Sr", 0.4161, 0.0929, 0.8687], ["O", 0.6294, 0.8642, 0.0946], ["O", 0.2737, 0.4474, 0.059], ["Sr", 0.17, 0.2778, 0.0165], ["O", 0.4365, 0.8128, 0.6739], ["O", 0.7983, 0.7248, 0.9293], ["O", 0.5494, 0.7563, 0.294], ["O", 0.5822, 0.015, 0.7416], ["O", 0.0712, 0.8234, 0.2956], ["Sr", 0.481, 0.4638, 0.767], ["Ta", 0.2142, 0.3454, 0.7301], ["Sr", 0.6936, 0.2119, 0.6676], ["Ta", 0.9205, 0.927, 0.6457], ["O", 0.2762, 0.4416, 0.2955], ["O", 0.0565, 0.7513, 0.0456], ["O", 0.7571, 0.5551, 0.4608], ["O", 0.3903, 0.9267, 0.4621], ["O", 0.0039, 0.8067, 0.7398], ["O", 0.2356, 0.4963, 0.7583], ["O", 0.2032, 0.3004, 0.5823], ["O", 0.7615, 0.4052, 0.6103], ["O", 0.9901, 0.1844, 0.0147], ["Sr", 0.7132, 0.7236, 0.5755], ["Sr", 0.3948, 0.2206, 0.5753], ["Sr", 0.6717, 0.4818, 0.2142], ["Ta", 0.5031, 0.9645, 0.6198], ["O", 0.2737, 0.6781, 0.2781], ["O", 0.8197, 0.607, 0.7038], ["O", 0.2684, 0.6691, 0.0771], ["O", 0.9866, 0.6068, 0.856], ["O", 0.7855, 0.4193, 0.0293], ["O", 0.7669, 0.6612, 0.1985], ["Sr", 0.1148, 0.9025, 0.9253], ["Sr", 0.9117, 0.7124, 0.353], ["O", 0.7761, 0.8763, 0.2971], ["O", 0.8348, 0.0556, 0.6303], ["Sr", 0.9131, 0.6064, 0.0605], ["Ta", 0.8945, 0.4827, 0.5414], ["Ta", 0.1417, 0.7459, 0.1793], ["Ta", 0.6571, 0.2977, 0.984], ["O", 0.3874, 0.9889, 0.2245], ["O", 0.0538, 0.9854, 0.5821], ["O", 0.9888, 0.4267, 0.6544], ["O", 0.055, 0.6163, 0.2229]]}, "structure_after_r2scan": {"lattice_angstrom": [[12.075, -0.267, -0.033], [-0.267, 12.116, 0.054], [-0.033, 0.054, 11.901]], "sites_fractional": [["Sr", 0.7296, 0.0162, 0.4454], ["Sr", 0.6682, 0.8793, 0.8864], ["O", 0.1375, 0.0669, 0.2392], ["Ta", 0.8766, 0.7115, 0.8011], ["O", 0.4342, 0.8774, 0.9195], ["O", 0.5455, 0.348, 0.6132], ["O", 0.2266, 0.8845, 0.123], ["Ta", 0.6266, 0.4536, 0.5211], ["O", 0.4522, 0.6437, 0.8515], ["Ta", 0.6797, 0.7853, 0.2184], ["Sr", 0.4205, 0.7169, 0.4634], ["O", 0.2282, 0.7575, 0.8207], ["Ta", 0.9141, 0.3159, 0.0953], ["Ta", 0.2537, 0.0486, 0.1454], ["Sr", 0.1068, 0.6325, 0.6764], ["Sr", 0.1757, 0.2548, 0.3298], ["O", 0.7927, 0.2133, 0.0295], ["O", 0.3764, 0.1745, 0.3797], ["O", 0.0087, 0.4184, 0.0195], ["O", 0.9853, 0.0303, 0.8119], ["O", 0.8022, 0.0072, 0.9572], ["Sr", 0.1633, 0.5725, 0.9431], ["Sr", 0.7091, 0.058, 0.1364], ["O", 0.6419, 0.3601, 0.8465], ["Ta", 0.898, 0.1176, 0.9021], ["O", 0.7852, 0.2242, 0.4683], ["O", 0.5826, 0.1595, 0.9791], ["Ta", 0.3826, 0.7696, 0.8195], ["Ta", 0.886, 0.2447, 0.3524], ["O", 0.8485, 0.1073, 0.2846], ["O", 0.2351, 0.0662, 0.9862], ["O", 0.2984, 0.2024, 0.1561], ["O", 0.5746, 0.3557, 0.0988], ["O", 0.2347, 0.695, 0.5376], ["Sr", 0.9985, 0.1961, 0.6309], ["O", 0.8765, 0.8579, 0.5111], ["Sr", 0.2271, 0.8886, 0.5858], ["Ta", 0.4512, 0.0441, 0.3655], ["O", 0.8161, 0.335, 0.2308], ["O", 0.5742, 0.4069, 0.3828], ["O", 0.4671, 0.5486, 0.1833], ["O", 0.1078, 0.2751, 0.8065], ["Ta", 0.3173, 0.5462, 0.1769], ["Sr", 0.4176, 0.8119, 0.1298], ["O", 0.3497, 0.2918, 0.7754], ["O", 0.0141, 0.2875, 0.215], ["O", 0.5381, 0.09, 0.5211], ["Sr", 0.9981, 0.9937, 0.3618], ["O", 0.9785, 0.6149, 0.5128], ["O", 0.8484, 0.2213, 0.7979], ["O", 0.5968, 0.8735, 0.5433], ["O", 0.363, 0.0334, 0.6716], ["O", 0.5902, 0.054, 0.303], ["Sr", 0.4392, 0.3244, 0.2399], ["O", 0.9456, 0.4017, 0.4189], ["Sr", 0.1514, 0.5612, 0.4047], ["Sr", 0.8578, 0.4293, 0.8151], ["O", 0.5536, 0.5767, 0.5722], ["O", 0.7952, 0.8368, 0.7287], ["O", 0.0128, 0.1865, 0.4273], ["Sr", 0.4187, 0.0903, 0.8724], ["O", 0.6277, 0.8602, 0.0929], ["O", 0.2742, 0.4491, 0.0599], ["Sr", 0.1745, 0.2757, 0.0102], ["O", 0.423, 0.8183, 0.6741], ["O", 0.7991, 0.7248, 0.9327], ["O", 0.5535, 0.7563, 0.2999], ["O", 0.5811, 0.017, 0.7459], ["O", 0.0744, 0.8267, 0.2945], ["Sr", 0.487, 0.4638, 0.7746], ["Ta", 0.216, 0.3493, 0.7263], ["Sr", 0.6932, 0.2084, 0.6631], ["Ta", 0.9217, 0.9277, 0.6457], ["O", 0.2756, 0.4442, 0.2975], ["O", 0.0606, 0.7461, 0.0469], ["O", 0.7575, 0.5524, 0.456], ["O", 0.3913, 0.928, 0.4592], ["O", 0.0033, 0.8074, 0.7395], ["O", 0.2335, 0.4985, 0.7611], ["O", 0.2072, 0.3079, 0.5758], ["O", 0.7602, 0.4039, 0.6086], ["O", 0.9902, 0.1868, 0.0136], ["Sr", 0.7121, 0.7239, 0.5707], ["Sr", 0.3932, 0.2201, 0.5771], ["Sr", 0.6789, 0.4794, 0.2223], ["Ta", 0.5011, 0.9664, 0.6221], ["O", 0.2725, 0.6778, 0.2804], ["O", 0.8093, 0.6074, 0.7057], ["O", 0.2713, 0.6707, 0.0775], ["O", 0.9797, 0.6071, 0.8563], ["O", 0.7909, 0.4185, 0.0284], ["O", 0.7667, 0.6621, 0.1989], ["Sr", 0.1164, 0.8969, 0.9229], ["Sr", 0.9134, 0.7141, 0.3524], ["O", 0.7785, 0.877, 0.2945], ["O", 0.8367, 0.0518, 0.6281], ["Sr", 0.9104, 0.6051, 0.0619], ["Ta", 0.8933, 0.4814, 0.5362], ["Ta", 0.1441, 0.7449, 0.184], ["Ta", 0.6601, 0.2982, 0.9889], ["O", 0.3883, 0.9986, 0.2219], ["O", 0.0556, 0.9883, 0.5815], ["O", 0.9866, 0.4319, 0.653], ["O", 0.0507, 0.617, 0.2295]]}, "run_times": ["r²SCAN and HSE06 on the channel in our DFT code, 2 runs (3 to 12 atoms): 8 to 30 s each on 16 vCPUs (AMD EPYC, Intel Xeon).", "melt, quench and vibrations of the glass with PET-MAD, 6 runs (104 atoms): 2,223 to 2,954 s each on 4 vCPUs (AMD EPYC).", "r²SCAN relaxation of the glass in our DFT code, 6 runs (104 atoms): 167 to 684 s each on 16 vCPUs (AMD EPYC).", "levels of the glass in our DFT code, once with HSE06 and twice with dielectric-dependent PBE0, 6 runs (104 atoms): 292 to 450 s each on 16 vCPUs (AMD EPYC).", "melt and quench of the film with PET-MAD, 16 runs (116 atoms): 788 to 2,060 s each on 4 vCPUs (AMD EPYC, Intel Xeon).", "relaxation of the sheet on the film with PET-MAD and D3, 16 runs (152 atoms): 304 to 1,054 s each on 4 vCPUs (AMD EPYC, Intel Xeon).", "r²SCAN+rVV10 relaxation of the stack in our DFT code, 16 runs (152 atoms): 74 to 151 s each on 16 vCPUs (AMD EPYC, Intel Xeon)."]}